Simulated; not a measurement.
{"material": "amorphous InGaZnO₄", "defect": "W in place of Ga", "method": "These results are calculated by density functional theory, in the hybrid HSE06 unless a key names another functional. The film is modelled by 6 periodic cells, with no surface, which were chosen from 8 for a low energy and a wide gap. First the learned potential PET-MAD-S 1.6 quenched them from the melt at about 60 K/ps, with springs to keep hot anions from pairing. r²SCAN then aged each by keeping whichever of over 100 local disturbances lowered it, and r²SCAN+rVV10 relaxed it to zero stress. Plain r²SCAN then relaxed its atoms once more. Each site is a random Ga atom of a cell. The film only relaxes about the defect, and isn't melted or annealed with it, so an impurity that was there during growth may be bonded otherwise. Our plane-wave PAW DFT code relaxed each charge at fixed volume and spin, first in r²SCAN (500 eV) from distorted starts and from the neighbouring charges' structures, and then in HSE06 (450 eV) from the best of those, at the k-point (¼, ¼, ¼), with Γ too for the band edges. Spin–orbit coupling and zero-point motion are left out. Charged cells have Kumagai and Oba's correction, and vertical levels that of Gake et al., both in our own code, with the film's dielectric constants from perturbation theory in r²SCAN, at Γ in one to three of its cells.", "known_error": "In our tests, mostly on vacancies, H and main-group guests in oxides and nitrides, a site's thermodynamic level in HSE06 moved by 0.05 eV in VASP at the same structures (root mean square), by 0.2 in a cell four times as large, and by 0.2 with 60% more starts, which moved a mean of six sites by 0.1. Most hardly moved, and a few by 1 eV or more. Those starts moved HSE06's vertical levels by 0.4 eV, and formation energies in both HSE06 and r²SCAN by 0.2, apart from two sites in Si₃N₄. Where we compared them, HSE06's gaps of such cells lay from about 1.5 eV under measured ones (SiO₂ and AlN) to about 1 over (Nb₂O₅), so whether a level near an edge is in a real film's gap isn't settled.", "check_against_measurements": "In HSE06, eleven vertical levels in amorphous oxides were 0.9 eV from measured absorption, photoemission and detrapping energies (root mean square), which misses our bar of 0.6, though an absorption also has the attraction that these leave out. The error in a change was 1.2 eV, against 2.1 for predicting none. HSE06's thermodynamic levels in two silicate glasses failed against redox potentials in melts: under 80% of pairs were in order, and changes were worse than predicting none. A melt compensates each charge and these cells don't, and the errors follow the defect's charge, by about 1 eV for each unit.", "definitions": "A level is the Fermi level at which two relaxed charges are equal in energy, whatever barrier lies between them. A vertical level keeps the atoms of its first charge, and has no attraction between electron and hole. Each method's edges are its own highest filled and lowest empty levels of the same cell with nothing added. They can be tail states, and they and the film's own traps can lie on the miscoordinated atoms that a fast quench leaves. U is the level at which a charge gains an electron less that at which it loses one. It is given only at sites where every carrier is on or beside the defect, and the spin on the W changes in both steps with no bond between anions made or broken, so its mean needn't be the difference of the mean levels. A carrier counts as spread if under about half of it lies in a sphere of 15 atoms' volume. So small a cell can't hold a shallow, hydrogen-like state. A state with no unpaired electron is spin-restricted. Each method has its own state of each charge, which is the lowest that it found, except that one with a spread carrier has to be 0.7 eV lower to count, and one with a carrier trapped elsewhere 0.5 eV. Charges that weren't tried can be lower, as the film itself can trap further carriers. A bond is any contact within 0.45 Å of the covalent radii's sum that no third atom bridges at over 80°. Formation energies have the Fermi level at the method's own valence edge, and exchange atoms with bcc W and α-Ga. They leave out what the glass itself gained, where undoing the defect shows a gain. If the W held all the change, its formal valence would be the charge plus 3. An atom's spin or share is that in its Voronoi cell.", "charges_tried": ["+3", "+2", "+1", "0", "−1"], "site": "6 of 6", "place_angstrom": [-0.01, 5.17, 2.72], "bonds_of_the_Ga_that_was_there_in_r2scan": "O at 1.82, O at 1.84, O at 1.88, O at 1.90 Å", "the_host_cells_atoms_by_number_of_bonds_in_r2scan": {"Ga": {"4": 10, "5": 4, "6": 1}, "In": {"5": 8, "6": 7}, "O": {"3": 29, "4": 31}, "Zn": {"3": 1, "4": 10, "5": 4}}, "structure_before_relaxing_made_from_the_r2scan_host": {"lattice_angstrom": [[10.852, 0.009, 0.116], [0.005, 11.096, 0.023], [0.115, 0.02, 10.898]], "positions_angstrom": {"Ga1": [1.98, 8.16, 0.97], "Ga2": [5.51, 4.21, 3.62], "Ga3": [10.78, 1.68, 2.45], "Ga4": [3.16, 4.22, 8.77], "Ga5": [2.85, 0.72, 4.8], "Ga6": [7.01, 8.14, 6.9], "Ga7": [9.15, 3.21, 10.74], "Ga8": [3.76, 7.09, 9.47], "Ga9": [5.55, 5.18, 7.57], "Ga10": [4.86, 7.73, 2.02], "Ga11": [4.9, 6.99, 5.09], "Ga12": [1.64, 10.48, 9.37], "Ga13": [3.97, 1.52, 7.95], "Ga14": [0.06, 2.41, 5.04], "In15": [0.74, 5.44, 10.12], "In16": [9.33, 0.13, 10.84], "In17": [3.83, 9.48, 6.91], "In18": [6.89, 8.58, 10.39], "In19": [1.81, 6.89, 6.87], "In20": [9.7, 8.4, 8.48], "In21": [9.42, 7.43, 0.89], "In22": [0.25, 2.29, 8.01], "In23": [10.63, 9.72, 3.07], "In24": [7.03, 9.74, 2.78], "In25": [8.84, 0.07, 5.67], "In26": [7.78, 1.88, 2.81], "In27": [2.65, 11.22, 1.82], "In28": [6.36, 1.34, 10.68], "In29": [6.59, 5.05, 0.94], "O30": [7.24, 0.03, 4.24], "O31": [2.4, 2.44, 8.46], "O32": [6.36, 2.83, 1.26], "O33": [9.89, 6.07, 4.13], "O34": [5.69, 9.21, 1.35], "O35": [6.45, 10.56, 9.72], "O36": [4.61, 5.48, 9.2], "O37": [4.25, 0.77, 0.54], "O38": [7.52, 0.29, 1.38], "O39": [4.84, 8.38, 10.06], "O40": [3.23, 7.75, 5.34], "O41": [2.32, 6.85, 10.66], "O42": [8.4, 1.73, 9.76], "O43": [2.53, 4.11, 10.57], "O44": [-0.14, 0.96, 6.41], "O45": [4.26, 1.05, 6.19], "O46": [8.71, 8.5, 2.8], "O47": [10.74, 3.49, 9.83], "O48": [7.59, 7.55, 8.59], "O49": [2.96, 8.03, 8.11], "O50": [9.97, 6.67, 9.68], "O51": [7.92, 4.44, 10.33], "O52": [2.38, 10.36, 5.8], "O53": [7.41, 1.24, 6.77], "O54": [4.79, 6.08, 1.21], "O55": [9.07, 9.21, 10.45], "O56": [1.63, 5.49, 5.31], "O57": [1.62, 2.02, 1.53], "O58": [10.26, 9.62, 5.09], "O59": [10.41, 0.04, 1.59], "O60": [4.02, 0.57, 3.37], "O61": [1.85, 5.41, 2.53], "O62": [0.33, 8.14, 1.71], "O63": [2.05, 2.44, 4.96], "O64": [2.31, 9.88, 11.06], "O65": [9.35, 2.55, 1.52], "O66": [4.03, 3.65, 2.54], "O67": [5.84, 9.59, 6.77], "O68": [3.09, 8.12, 2.42], "O69": [3.36, 10.88, 8.65], "O70": [6.24, 2.58, 4.07], "O71": [5.53, 6.85, 6.8], "O72": [7.85, 7.39, 5.49], "O73": [10.42, 3.55, 6.54], "O74": [10.58, 7.14, 6.85], "O75": [5.79, 7.75, 3.66], "O76": [4.19, 3.95, 7.16], "O77": [1.3, 11.23, 3.43], "O78": [8.48, 9.68, 7.24], "O79": [10.24, 5.44, 1.14], "O80": [9.61, 1.44, 4.08], "O81": [7.25, 4.56, 7.67], "O82": [7.41, 6.98, 0.69], "O83": [0.5, 0.83, 9.68], "O84": [4.46, 5.23, 4.71], "O85": [0.61, 9.52, 8.22], "O86": [7.01, 5.08, 3.0], "O87": [1.76, 5.32, 8.25], "O88": [5.48, 2.07, 8.86], "O89": [0.21, 3.41, 3.37], "Zn90": [6.93, 10.81, 7.91], "Zn91": [4.45, 10.25, 10.31], "Zn92": [3.23, 5.01, 1.14], "Zn93": [7.74, 6.73, 3.68], "Zn94": [10.51, 5.32, 5.87], "Zn95": [1.59, 2.38, 10.54], "Zn96": [7.19, 2.69, 8.01], "Zn97": [9.67, 7.8, 5.23], "Zn98": [2.2, 3.36, 3.05], "Zn99": [2.99, 4.13, 5.66], "Zn100": [5.96, 1.13, 5.34], "Zn101": [0.63, 10.22, 6.4], "Zn102": [4.82, 1.91, 2.2], "Zn103": [8.26, 5.74, 8.96], "Zn104": [2.43, 6.71, 3.83], "W105": [-0.01, 5.17, 2.72]}}, "gap_in_hse06_ev": 2.77, "gap_in_r2scan_ev": 1.54, "levels": [{"charges": "+3/+2", "above_valence_edge_in_hse06_ev": null, "below_conduction_edge_in_hse06_ev": null, "notes_on_hse06": ["Here there is no value, as a carrier is spread over the cell at charge +2."]}, {"charges": "+2/+1", "above_valence_edge_in_hse06_ev": null, "below_conduction_edge_in_hse06_ev": null, "notes_on_hse06": ["Here there is no value, as a carrier is spread over the cell at charge +2."]}, {"charges": "+1/0", "above_valence_edge_in_hse06_ev": null, "below_conduction_edge_in_hse06_ev": null, "notes_on_hse06": ["Here there is no value, as a carrier is spread over the cell at charge 0."]}, {"charges": "0/−1", "above_valence_edge_in_hse06_ev": null, "below_conduction_edge_in_hse06_ev": null, "notes_on_hse06": ["Here there is no value, as a carrier is spread over the cell at charge 0 and −1."]}, {"charges": "+3/+1", "above_valence_edge_in_hse06_ev": 2.77, "below_conduction_edge_in_hse06_ev": 0.0, "above_valence_edge_in_r2scan_ev": 1.73, "notes_on_hse06": ["Here it lies above the conduction edge, so charge +1 is at best metastable.", "Here a carrier lies mainly on the film's atoms beyond the defect's first neighbours at charge +1, in a trap that the film has anyway or that the defect made."]}], "gained_by_the_glass_itself_in_hse06_ev": 0.22, "gained_by_the_glass_itself_in_r2scan_ev": 0.16, "states_in_hse06": [{"charge": "+3", "unpaired_electrons": 0, "lowest_of_the_charges_tried_at_fermi_levels": "throughout the gap", "formation_energy_in_r2scan_ev": -5.67, "correction_included_in_hse06_ev": 1.48, "bonds_of_the_added_W": "O at 1.76, O at 1.76, O at 1.81, O at 1.82, O at 2.53 Å", "unpaired_electrons_tried_in_either_method": [0], "starts": {"HSE06": 1, "r²SCAN": 7}, "largest_force_ev_per_angstrom": 0.015, "relaxed_positions_of_atoms_that_moved_over_0.15_angstrom": {"Ga3": [10.63, 1.61, 2.39], "Ga5": [3.16, 0.85, 5.02], "Ga11": [4.75, 6.91, 5.05], "Ga14": [0.13, 2.38, 5.2], "In17": [3.91, 9.43, 7.1], "In22": [0.2, 2.15, 8.16], "In23": [10.47, 9.51, 3.02], "In24": [7.08, 9.91, 2.68], "In27": [2.71, 11.03, 1.77], "O30": [7.41, 0.15, 4.18], "O33": [10.26, 6.56, 4.05], "O45": [4.45, 1.16, 6.28], "O52": [2.58, 10.36, 5.74], "O56": [1.43, 5.37, 5.33], "O57": [1.52, 1.82, 1.67], "O59": [10.2, -0.02, 1.7], "O60": [3.86, 0.79, 3.34], "O61": [2.09, 5.95, 2.62], "O62": [0.27, 8.05, 1.59], "O65": [9.32, 2.68, 1.61], "O68": [3.22, 8.6, 2.18], "O73": [10.34, 3.39, 6.72], "O74": [10.59, 7.08, 7.0], "O75": [5.61, 7.76, 3.67], "O77": [1.48, 10.35, 3.25], "O79": [10.54, 5.42, 1.48], "O80": [9.87, 1.53, 4.1], "O84": [4.5, 5.11, 4.86], "O87": [1.63, 5.27, 8.17], "O89": [0.42, 3.7, 3.47], "Zn93": [7.49, 6.91, 3.64], "Zn94": [10.7, 5.18, 6.69], "Zn97": [9.62, 7.82, 5.48], "Zn98": [2.33, 2.93, 3.09], "Zn100": [6.16, 1.25, 5.4], "Zn101": [0.76, 10.22, 6.33], "Zn102": [4.76, 1.99, 2.08], "Zn104": [2.6, 9.03, 4.04], "W105": [0.44, 5.46, 3.01]}}, {"charge": "+2", "unpaired_electrons": 1, "carriers": "some spread over the cell", "bonds_of_the_added_W": "O at 1.76, O at 1.76, O at 1.80, O at 1.82, O at 2.52 Å", "atoms_with_most_spin": [{"atom": "In22", "spin": 0.03, "from_the_added_atom_angstrom": 6.1, "bonds": "O at 2.12, O at 2.13, O at 2.14, O at 2.15, O at 2.24 Å"}], "unpaired_electrons_tried_in_either_method": [1], "starts": {"HSE06": 2, "r²SCAN": 12}, "largest_force_ev_per_angstrom": 0.043, "relaxed_positions_of_atoms_that_moved_over_0.15_angstrom": {"Ga3": [10.63, 1.62, 2.38], "Ga5": [3.17, 0.85, 5.04], "Ga11": [4.74, 6.92, 5.06], "Ga14": [0.14, 2.36, 5.2], "In17": [3.91, 9.42, 7.11], "In22": [0.2, 2.17, 8.16], "In23": [10.46, 9.54, 3.03], "In24": [7.08, 9.92, 2.69], "In27": [2.72, 11.03, 1.78], "O30": [7.41, 0.16, 4.19], "O33": [10.22, 6.51, 4.07], "O45": [4.46, 1.17, 6.3], "O52": [2.6, 10.36, 5.76], "O56": [1.42, 5.37, 5.33], "O57": [1.53, 1.82, 1.67], "O59": [10.21, -0.02, 1.69], "O60": [3.88, 0.78, 3.36], "O61": [2.08, 5.96, 2.63], "O65": [9.33, 2.69, 1.62], "O68": [3.22, 8.6, 2.2], "O73": [10.33, 3.39, 6.71], "O74": [10.57, 7.07, 7.01], "O75": [5.61, 7.77, 3.69], "O77": [1.48, 10.36, 3.27], "O79": [10.53, 5.43, 1.49], "O80": [9.88, 1.53, 4.1], "O84": [4.48, 5.13, 4.85], "O89": [0.43, 3.7, 3.45], "Zn93": [7.49, 6.92, 3.65], "Zn94": [10.65, 5.19, 6.62], "Zn97": [9.61, 7.82, 5.48], "Zn98": [2.33, 2.93, 3.1], "Zn100": [6.17, 1.27, 5.41], "Zn101": [0.76, 10.21, 6.34], "Zn104": [2.59, 9.04, 4.06], "W105": [0.44, 5.47, 3.01]}}, {"charge": "+1", "unpaired_electrons": 0, "carriers": "some trapped elsewhere in the film", "formation_energy_in_r2scan_ev": -2.22, "correction_included_in_hse06_ev": 0.34, "bonds_of_the_added_W": "O at 1.83, O at 1.84, O at 1.86, O at 1.88, O at 2.09, O at 2.11 Å", "shortest_new_or_shortened_unbridged_contacts_between_the_films_cations": ["Ga1–In23 at 3.00 Å", "Ga1–In21 at 3.00 Å"], "trapped_pairs": [{"what": "a pair of electrons", "mainly_on": [{"atom": "Ga1", "share": 0.25, "from_the_added_atom_angstrom": 3.8, "bonds": "O at 1.87, O at 1.90, O at 1.93, In at 3.00, In at 3.00 Å"}, {"atom": "In21", "share": 0.11, "from_the_added_atom_angstrom": 3.7, "bonds": "O at 2.13, O at 2.15, O at 2.18, O at 2.24, O at 2.25, Ga at 3.00 Å"}]}], "other_minima": [{"uncorrected_energy_over_this_in_hse06_ev": 0.71, "unpaired_electrons": 2, "carriers": "some away from the defect"}], "unpaired_electrons_tried_in_either_method": [0, 2], "starts": {"HSE06": 2, "r²SCAN": 18}, "largest_force_ev_per_angstrom": 0.029, "relaxed_positions_of_atoms_that_moved_over_0.15_angstrom": {"Ga1": [1.6, 8.22, 0.93], "Ga3": [10.64, 1.88, 2.51], "Ga5": [3.09, 0.81, 4.97], "Ga11": [4.72, 6.91, 5.04], "Ga14": [0.0, 2.63, 5.16], "In15": [0.86, 5.44, 10.01], "In17": [3.79, 9.26, 7.06], "In19": [1.59, 6.64, 6.73], "In21": [9.52, 7.55, 0.91], "In23": [10.54, 9.5, 2.99], "O33": [9.63, 5.45, 4.57], "O34": [5.78, 9.08, 1.31], "O39": [4.83, 8.39, 9.83], "O45": [4.39, 1.17, 6.25], "O47": [10.75, 3.55, 9.98], "O49": [2.76, 7.79, 8.07], "O50": [10.11, 6.7, 9.87], "O51": [7.82, 4.33, 10.22], "O56": [1.48, 5.28, 5.16], "O57": [1.55, 1.89, 1.69], "O59": [10.26, 0.13, 1.82], "O62": [0.51, 7.46, 3.86], "O65": [9.27, 2.71, 1.56], "O68": [3.03, 8.31, 2.17], "O72": [7.95, 7.27, 5.53], "O73": [10.24, 3.61, 6.75], "O74": [10.4, 7.05, 7.03], "O75": [5.62, 7.73, 3.66], "O77": [1.54, 10.3, 3.29], "O79": [10.32, 5.86, 1.98], "O80": [9.61, 1.6, 4.15], "O81": [7.33, 4.62, 7.44], "O82": [7.58, 6.85, 0.39], "O84": [4.53, 5.12, 4.82], "O85": [0.57, 9.65, 8.13], "O87": [1.77, 5.14, 8.17], "O89": [0.27, 3.52, 3.49], "Zn93": [7.58, 6.78, 3.71], "Zn94": [9.05, 5.18, 6.41], "Zn97": [9.76, 7.9, 5.4], "Zn101": [0.7, 10.37, 6.31], "Zn103": [8.28, 5.97, 9.41], "Zn104": [2.34, 8.69, 4.0], "W105": [0.32, 5.63, 3.46]}}, {"charge": "0", "unpaired_electrons": 1, "carriers": "some spread over the cell", "bonds_of_the_added_W": "O at 1.82, O at 1.84, O at 1.86, O at 1.88, O at 2.09, O at 2.11 Å", "shortest_new_or_shortened_unbridged_contacts_between_the_films_cations": ["Ga1–In23 at 2.99 Å", "Ga1–In21 at 2.99 Å"], "atoms_with_most_spin": [{"atom": "In22", "spin": 0.04, "from_the_added_atom_angstrom": 5.7, "bonds": "O at 2.11, O at 2.13, O at 2.18, O at 2.22, O at 2.25 Å"}], "unpaired_electrons_tried_in_either_method": [1, 3], "starts": {"HSE06": 2, "r²SCAN": 16}, "largest_force_ev_per_angstrom": 0.031, "relaxed_positions_of_atoms_that_moved_over_0.15_angstrom": {"Ga1": [1.58, 8.21, 0.94], "Ga3": [10.64, 1.87, 2.51], "Ga5": [3.1, 0.81, 4.97], "Ga11": [4.71, 6.91, 5.04], "Ga14": [0.01, 2.62, 5.16], "In15": [0.86, 5.43, 10.01], "In17": [3.79, 9.26, 7.06], "In19": [1.59, 6.64, 6.73], "In21": [9.52, 7.55, 0.9], "In23": [10.54, 9.5, 2.98], "O33": [9.62, 5.46, 4.57], "O34": [5.77, 9.08, 1.3], "O39": [4.83, 8.39, 9.83], "O45": [4.39, 1.17, 6.25], "O47": [10.77, 3.54, 10.0], "O49": [2.76, 7.78, 8.07], "O50": [10.11, 6.7, 9.86], "O51": [7.82, 4.33, 10.22], "O52": [2.53, 10.34, 5.77], "O56": [1.48, 5.28, 5.16], "O57": [1.55, 1.89, 1.69], "O59": [10.26, 0.13, 1.82], "O62": [0.51, 7.46, 3.86], "O65": [9.27, 2.71, 1.56], "O68": [3.03, 8.3, 2.18], "O73": [10.25, 3.6, 6.74], "O74": [10.38, 7.03, 7.03], "O75": [5.61, 7.74, 3.66], "O77": [1.54, 10.3, 3.29], "O79": [10.31, 5.86, 1.98], "O80": [9.61, 1.6, 4.14], "O81": [7.35, 4.63, 7.46], "O82": [7.58, 6.84, 0.38], "O85": [0.58, 9.63, 8.12], "O87": [1.78, 5.14, 8.17], "O89": [0.27, 3.52, 3.49], "Zn93": [7.58, 6.79, 3.7], "Zn94": [9.09, 5.19, 6.44], "Zn97": [9.76, 7.89, 5.39], "Zn101": [0.71, 10.36, 6.3], "Zn103": [8.28, 5.96, 9.38], "Zn104": [2.34, 8.7, 4.01], "W105": [0.31, 5.63, 3.46]}}, {"charge": "−1", "unpaired_electrons": 0, "carriers": "some spread over the cell", "bonds_of_the_added_W": "O at 1.83, O at 1.84, O at 1.86, O at 1.88, O at 2.09, O at 2.10 Å", "shortest_new_or_shortened_unbridged_contacts_between_the_films_cations": ["Ga1–In23 at 2.97 Å", "Ga1–In21 at 2.99 Å"], "unpaired_electrons_tried_in_either_method": [0, 2, 4], "starts": {"HSE06": 2, "r²SCAN": 21}, "largest_force_ev_per_angstrom": 0.03, "relaxed_positions_of_atoms_that_moved_over_0.15_angstrom": {"Ga1": [1.58, 8.21, 0.95], "Ga3": [10.64, 1.87, 2.5], "Ga5": [3.1, 0.81, 4.97], "Ga11": [4.71, 6.91, 5.04], "Ga14": [0.01, 2.62, 5.16], "In15": [0.86, 5.42, 10.03], "In17": [3.79, 9.25, 7.06], "In19": [1.58, 6.64, 6.74], "In21": [9.52, 7.54, 0.89], "In23": [10.54, 9.5, 2.96], "O33": [9.62, 5.47, 4.57], "O34": [5.76, 9.09, 1.3], "O39": [4.83, 8.39, 9.83], "O45": [4.4, 1.18, 6.25], "O47": [10.78, 3.53, 10.01], "O49": [2.76, 7.78, 8.07], "O50": [10.11, 6.7, 9.85], "O51": [7.82, 4.33, 10.22], "O52": [2.54, 10.34, 5.77], "O56": [1.47, 5.28, 5.17], "O57": [1.55, 1.89, 1.7], "O59": [10.26, 0.12, 1.82], "O62": [0.52, 7.45, 3.86], "O65": [9.26, 2.72, 1.57], "O68": [3.02, 8.3, 2.18], "O73": [10.26, 3.6, 6.74], "O74": [10.37, 7.01, 7.02], "O75": [5.61, 7.75, 3.66], "O77": [1.54, 10.3, 3.29], "O79": [10.32, 5.86, 1.98], "O80": [9.62, 1.6, 4.14], "O81": [7.37, 4.64, 7.47], "O82": [7.58, 6.84, 0.38], "O86": [6.91, 5.17, 2.94], "O87": [1.79, 5.15, 8.19], "O89": [0.27, 3.53, 3.49], "Zn93": [7.58, 6.8, 3.69], "Zn94": [9.12, 5.2, 6.45], "Zn97": [9.76, 7.89, 5.39], "Zn100": [6.09, 1.21, 5.39], "Zn101": [0.71, 10.35, 6.29], "Zn103": [8.28, 5.94, 9.35], "Zn104": [2.33, 8.71, 4.02], "W105": [0.32, 5.63, 3.46]}}]}